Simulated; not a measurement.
{"formula": "RbSrScF6", "space_group": "Imma", "property": "spin–orbit splittings at the band edges", "method": {"name": "r²SCAN with spin–orbit coupling", "program": "dft", "known_error": "In our tests on 11 semiconductors with no atom heavier than tellurium, r²SCAN's split-off energies were typically 5% under the measured ones (in Carrier and Wei, arXiv:cond-mat/0403409), while its gaps are usually too narrow, and its spin splittings have had only one test against measurement (Sakano et al., arXiv:1205.3005)."}, "notes": ["The bands, and so the gap, were made self-consistent with spin–orbit coupling, with no atom moved.", "The crystal has an inversion, which with time reversal keeps every level twofold, so no band's spins are split.", "Coordinates of k are in the reciprocal axes of the conventional cell.", "The remaining notes are on the crystal's structure and ground state.", "The gap of a halide in r²SCAN is typically 25 to 35% too narrow, by our tests."], "values": {"r²SCAN_gap_without_the_coupling_eV": 6.78, "r²SCAN_gap_with_the_coupling_eV": 6.77, "valence_top_at": "near k = (0.67, 0, 0)", "conduction_bottom_at": "Γ", "valence_spin_splitting_meV": 0, "valence_spin_splitting_coefficient_α_eV_Å": 0, "conduction_spin_splitting_meV": 0, "conduction_spin_splitting_coefficient_α_eV_Å": 0}, "structure": {"cell": {"a": 7.651, "b": 7.917, "c": 10.476}, "sites": [["Rb", "4e", 0, 0.25, 0.5973], ["Sr", "4a", 0, 0, 0], ["Sc", "4c", 0.25, 0.25, 0.25], ["F", "4e", 0, 0.25, 0.1794], ["F", "4e", 0, 0.25, 0.8778], ["F", "16j", 0.216, 0.0729, 0.382]], "relaxed_in": "r²SCAN", "starting_structure": "a calculated one from the Alexandria database"}, "ground_state": {"method": "r²SCAN", "program": "dft", "energy_above_hull_meV_per_atom": 69, "magnetic_order": "none"}, "notes_on_the_results": {"notes": ["Without the coupling, neither edge is a threefold level that lies clear of the other bands, so no split-off energy is given."]}, "run_times": {"this_property": ["r²SCAN+SOC single point with band energies (18 atoms, 3×3×3 k-mesh, with a search for the band edges over many further k-points): 12 s on 16 vCPUs (Intel Xeon)."]}}